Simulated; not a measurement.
{"material": "amorphous SiO₂/largely crystalline HfO₂ with an oxide layer of 50% Ca and 50% La", "family": "dipole layers between amorphous silica and largely crystalline hafnia", "design": {"dopant": "Ca", "codopant": "La", "share": 50}, "added_cations_1e14_per_cm2": {"Ca": 3.63, "La": 3.63}, "method": "Learned potentials made this structure. NEP89 quenched the two films, and PET-MAD relaxed them, and then, with every mass set to 25 u, melted the middle of the stack at 5000 K, held it at 3200 K for 4.5 ps, cooled it to 1400 K in 9 ps and then to 100 K, and relaxed it. r²SCAN at 500 eV (PAW, Γ point, dipole correction) then relaxed it for up to 12 steps, towards 0.12 eV/Å. Atoms tagged 0 stayed where the potentials put them, and those tagged 2 moved as one body. The undoped stacks' and crystalline oxides' values were calculated beforehand in the DFT code, with the same PAW files. A threshold shift is the vacuum step of a blank, which is the same stack with a layer of HfO₂, less this stack's.", "check_against_measurements": "This method missed its check: for six elements, differences between mean shifts were 0.32 V off, where 0.25 was allowed and predicting no change gives 0.44. That supports a large change's direction, and not its size. The other quantities are unchecked. No measured shift was compared for Ca.", "limits": "There is no silicon channel, gate metal or fixed charge, and the layer was put at the interface by hand. The potentials have no explicit long-range electrostatics. PET-MAD's energies favour large dipoles more than r²SCAN's do, so it probably exaggerates differences between layers. The slab's free faces can set its gap. The melt's height is fixed by an assumed volume for each oxide, which the added thickness mostly repeats.", "note": "This is one small glass. Its step scatters from glass to glass by 0.6 to 1.2 V, depending on the layer, so only the mean of many is a prediction. A state's shares are as the DFT code divides it among the atoms, and another division would give other shares.", "zero_of_the_shifts": "The blank only adds HfO₂ to HfO₂, which should shift nothing, yet its vacuum step lies 0.26 ± 0.05 V from that of the stack with no layer, for an unknown cause. So the zero of these shifts is unsure by about that much, and those from the blank were mostly more negative than the measured ones.", "threshold_shift_of_all_cells_V": {"mean": -0.722, "standard_error": 0.076, "cells": 127, "mean_from_the_stack_with_no_layer": -0.454}, "r2SCAN": {"vacuum_step_hafnia_less_silica_eV": -1.459, "slab_gap_eV": 3.754, "highest_filled_state_shares": {"O": 0.95, "Si": 0.01, "Hf": 0.03, "Ca": 0.0, "La": 0.01}, "lowest_empty_state_shares": {"O": 0.44, "Si": 0.0, "Hf": 0.56, "Ca": 0.0, "La": 0.0}, "threshold_shift_V": 0.491, "largest_force_left_eV_per_angstrom": 0.113, "dopants": {"Ca": {"effective_coordination_number": 4.13, "oxygen_bond_angstrom": 2.332, "share_of_its_oxygens_on_Si": 0.67, "share_of_its_oxygens_on_Hf": 0.5}, "La": {"effective_coordination_number": 6.05, "oxygen_bond_angstrom": 2.479, "share_of_its_oxygens_on_Si": 0.26, "share_of_its_oxygens_on_Hf": 0.83}}, "Si_O_Si_bridges": 41, "oxygens_on_one_Si": 14, "O_O_bonds": 0}, "structure_from_the_learned_potentials": {"cell_angstrom": [10.5, 10.5, 29.0], "elements": "O O O Si O O Si O O Si Si Si O O Si Si O Si O Si O Si Si Si O O Si O Si O O O Si Si O O Si O O Si O O Si O O O O O O O O O O Si O Si Si O O Si O O O O O O O O Si O O O O Hf Hf O O O O O O O O Hf Hf O O Hf O O O Hf O O O O Hf Hf O O O O Hf O Hf O O O Hf O Hf Hf O O O O O Hf Hf Hf O O O Hf Hf O O Hf O Hf O O O Hf O Hf O O O O Hf O Hf O Ca La Ca La O O Ca O O O O La O O O Ca La O", "tags": "011011110011110001000010000011011101011110111101000011001110011110001010212112212221211212111111112222111222212212111221122122111222221121122211111111111111111111", "positions_angstrom": [[9.99, 1.163, 5.526], [6.778, 1.039, 11.105], [5.681, 7.904, 13.953], [6.334, 0.602, 7.316], [10.287, 8.482, 9.491], [9.516, 4.689, 12.146], [9.186, 3.327, 11.304], [1.144, 6.006, 12.817], [8.33, 4.993, 8.018], [7.31, 4.896, 9.283], [0.061, 1.645, 9.394], [3.514, 0.146, 13.409], [8.082, 9.257, 10.683], [0.028, 2.965, 10.44], [10.016, 8.405, 7.907], [2.273, 7.023, 7.136], [2.165, 5.665, 6.238], [5.56, 7.343, 9.87], [5.89, 4.426, 8.602], [10.462, 2.546, 6.315], [2.137, 4.033, 8.307], [7.879, 7.685, 6.093], [5.119, 3.841, 13.603], [8.198, 4.75, 6.402], [9.816, 9.944, 7.406], [5.176, 10.099, 6.764], [4.969, 8.501, 6.986], [7.59, 0.715, 6.297], [6.092, 1.053, 12.552], [6.966, 6.467, 9.749], [8.616, 7.689, 7.53], [6.042, 2.469, 13.462], [8.527, 5.143, 16.848], [0.021, 5.933, 11.714], [2.608, 6.528, 8.661], [7.902, 3.848, 10.37], [9.007, 10.452, 6.081], [6.092, 4.798, 14.43], [2.703, 4.598, 10.756], [7.747, 0.217, 10.084], [10.305, 9.665, 12.006], [3.49, 7.952, 6.541], [3.961, 5.394, 11.432], [9.518, 7.196, 11.605], [9.107, 1.011, 9.777], [6.741, 0.133, 13.688], [8.546, 9.016, 5.329], [6.906, 5.279, 16.83], [6.987, 0.029, 8.681], [0.841, 7.789, 7.185], [8.214, 6.169, 5.559], [1.482, 3.083, 5.954], [3.837, 6.504, 12.618], [4.703, 7.949, 12.739], [6.249, 7.796, 6.248], [5.566, 3.624, 7.203], [1.931, 5.234, 9.422], [5.374, 8.227, 11.245], [1.411, 0.933, 9.773], [2.477, 4.132, 6.722], [10.492, 2.224, 7.898], [8.924, 2.242, 12.459], [2.11, 0.949, 13.375], [4.469, 0.852, 12.25], [4.563, 6.106, 10.156], [5.664, 2.043, 7.516], [4.088, 3.887, 6.575], [4.992, 8.235, 8.575], [9.599, 8.677, 10.962], [6.736, 4.058, 6.155], [0.539, 5.667, 10.131], [9.41, 3.754, 5.972], [3.67, 0.526, 21.657], [6.301, 0.929, 15.596], [2.257, 5.783, 22.142], [3.768, 3.807, 14.519], [1.771, 9.805, 19.962], [8.878, 2.284, 23.622], [8.88, 9.28, 23.623], [2.681, 5.664, 19.989], [1.142, 0.533, 21.857], [6.393, 4.034, 21.857], [0.82, 9.284, 23.669], [4.95, 4.711, 16.335], [10.174, 0.532, 23.249], [0.01, 8.202, 18.848], [4.144, 6.464, 16.009], [2.258, 9.283, 22.142], [5.053, 4.642, 18.599], [8.879, 5.784, 23.624], [8.748, 3.786, 17.881], [9.77, 3.815, 19.705], [7.686, 2.671, 20.035], [6.022, 9.692, 16.574], [7.355, 5.871, 20.088], [1.186, 6.863, 16.639], [3.43, 0.451, 19.473], [6.361, 2.954, 18.6], [8.921, 7.527, 21.665], [3.628, 9.28, 23.615], [8.922, 0.528, 21.666], [0.819, 2.284, 23.67], [10.327, 8.472, 16.63], [3.004, 7.652, 18.438], [1.272, 6.47, 18.64], [6.394, 0.535, 21.857], [3.668, 4.03, 21.659], [1.14, 4.033, 21.854], [4.921, 7.533, 23.244], [7.272, 1.177, 17.809], [7.51, 9.284, 22.15], [2.256, 2.284, 22.142], [6.887, 7.845, 18.292], [6.067, 2.283, 23.67], [10.079, 5.822, 19.828], [5.64, 2.654, 16.493], [10.152, 1.762, 19.185], [4.921, 0.532, 23.242], [10.174, 4.032, 23.248], [9.333, 1.705, 17.147], [2.329, 2.154, 20.033], [1.143, 7.532, 21.856], [6.394, 7.534, 21.859], [3.099, 3.805, 19.169], [4.921, 4.032, 23.243], [6.068, 5.782, 23.671], [5.032, 9.611, 19.475], [6.703, 9.81, 18.51], [3.091, 0.361, 17.547], [7.508, 2.284, 22.149], [3.626, 2.281, 23.612], [3.628, 5.784, 23.614], [0.821, 5.782, 23.669], [10.173, 7.532, 23.248], [4.216, 0.44, 14.87], [8.602, 7.245, 19.425], [3.67, 7.528, 21.657], [4.753, 2.094, 19.254], [8.24, 9.346, 19.921], [8.918, 4.031, 21.666], [7.509, 5.784, 22.151], [6.068, 9.285, 23.67], [10.273, 10.294, 19.694], [8.955, 8.781, 15.292], [2.304, 2.108, 11.292], [4.901, 6.921, 19.567], [8.19, 3.682, 14.051], [3.347, 8.71, 16.418], [9.697, 10.26, 17.693], [3.156, 3.847, 17.138], [2.201, 5.829, 14.666], [1.058, 4.225, 18.689], [0.291, 1.809, 15.884], [9.062, 6.566, 17.462], [9.264, 4.826, 15.499], [9.94, 0.157, 13.924], [8.211, 1.616, 15.424], [1.207, 9.459, 15.655], [3.501, 9.051, 13.094], [6.954, 7.639, 15.645], [2.554, 1.931, 15.911], [4.794, 4.147, 12.045]]}, "structure_after_r2SCAN": {"cell_angstrom": [10.5, 10.5, 29.0], "elements": "O O O Si O O Si O O Si Si Si O O Si Si O Si O Si O Si Si Si O O Si O Si O O O Si Si O O Si O O Si O O Si O O O O O O O O O O Si O Si Si O O Si O O O O O O O O Si O O O O Hf Hf O O O O O O O O Hf Hf O O Hf O O O Hf O O O O Hf Hf O O O O Hf O Hf O O O Hf O Hf Hf O O O O O Hf Hf Hf O O O Hf Hf O O Hf O Hf O O O Hf O Hf O O O O Hf O Hf O Ca La Ca La O O Ca O O O O La O O O Ca La O", "tags": "011011110011110001000010000011011101011110111101000011001110011110001010212112212221211212111111112222111222212212111221122122111222221121122211111111111111111111", "positions_angstrom": [[9.99, 1.163, 5.526], [6.941, 1.129, 11.0], [5.585, 8.013, 14.004], [6.334, 0.602, 7.316], [10.31, 8.455, 9.479], [9.542, 4.753, 12.096], [9.236, 3.39, 11.249], [1.204, 6.017, 12.814], [8.33, 4.993, 8.018], [7.31, 4.896, 9.283], [0.147, 1.664, 9.388], [3.627, 0.16, 13.179], [8.123, 9.258, 10.663], [0.055, 3.006, 10.382], [10.016, 8.405, 7.907], [2.273, 7.023, 7.136], [2.165, 5.665, 6.238], [5.592, 7.346, 9.849], [5.89, 4.426, 8.602], [10.462, 2.546, 6.315], [2.137, 4.033, 8.307], [7.879, 7.685, 6.093], [5.178, 3.787, 13.37], [8.198, 4.75, 6.402], [9.816, 9.944, 7.406], [5.176, 10.099, 6.764], [4.969, 8.501, 6.986], [7.59, 0.715, 6.297], [6.236, 1.021, 12.418], [6.995, 6.465, 9.747], [8.616, 7.689, 7.53], [6.12, 2.426, 13.329], [8.745, 5.469, 16.53], [0.075, 5.986, 11.717], [2.608, 6.528, 8.661], [7.914, 3.857, 10.361], [9.007, 10.452, 6.081], [6.131, 4.849, 14.073], [2.698, 4.626, 10.722], [7.845, 0.21, 10.02], [10.399, 9.733, 11.894], [3.49, 7.952, 6.541], [3.999, 5.381, 11.345], [9.568, 7.256, 11.664], [9.23, 0.947, 9.735], [6.943, 0.14, 13.549], [8.546, 9.016, 5.329], [7.141, 5.589, 16.285], [6.987, 0.029, 8.681], [0.841, 7.789, 7.185], [8.214, 6.169, 5.559], [1.482, 3.083, 5.954], [3.961, 6.459, 12.54], [4.714, 7.928, 12.692], [6.249, 7.796, 6.248], [5.566, 3.624, 7.203], [1.911, 5.25, 9.407], [5.459, 8.208, 11.241], [1.532, 1.001, 9.716], [2.477, 4.132, 6.722], [10.492, 2.224, 7.898], [8.987, 2.331, 12.424], [2.283, 1.05, 13.098], [4.646, 0.756, 12.019], [4.581, 6.112, 10.074], [5.664, 2.043, 7.516], [4.088, 3.887, 6.575], [4.992, 8.235, 8.575], [9.648, 8.7, 10.945], [6.736, 4.058, 6.155], [0.536, 5.714, 10.121], [9.41, 3.754, 5.972], [3.953, 0.818, 21.386], [6.491, 1.122, 15.376], [2.541, 6.074, 21.871], [3.874, 3.709, 14.311], [2.025, 10.088, 19.694], [9.162, 2.576, 23.351], [9.164, 9.572, 23.352], [2.939, 5.941, 19.737], [1.426, 0.825, 21.586], [6.677, 4.326, 21.586], [1.104, 9.575, 23.398], [5.053, 4.863, 15.988], [10.458, 0.824, 22.978], [0.237, 8.523, 18.624], [3.935, 6.39, 15.679], [2.542, 9.574, 21.872], [5.272, 4.908, 18.212], [9.163, 6.076, 23.353], [8.908, 4.117, 17.578], [9.935, 4.153, 19.419], [7.946, 3.001, 19.752], [6.27, 9.898, 16.363], [7.651, 6.113, 19.815], [1.332, 7.189, 16.462], [3.704, 0.699, 19.195], [6.565, 3.213, 18.33], [9.205, 7.819, 21.394], [3.912, 9.572, 23.344], [9.206, 0.82, 21.395], [1.103, 2.575, 23.399], [10.618, 8.866, 16.426], [3.311, 7.889, 18.124], [1.534, 6.81, 18.446], [6.678, 0.827, 21.586], [3.952, 4.322, 21.388], [1.424, 4.324, 21.583], [5.205, 7.824, 22.973], [7.497, 1.422, 17.613], [7.793, 9.576, 21.879], [2.54, 2.576, 21.871], [7.098, 8.106, 18.086], [6.351, 2.575, 23.399], [10.322, 6.139, 19.572], [5.88, 2.869, 16.256], [10.39, 2.117, 18.953], [5.205, 0.824, 22.972], [10.458, 4.324, 22.977], [9.526, 2.02, 16.922], [2.571, 2.426, 19.746], [1.427, 7.824, 21.585], [6.678, 7.826, 21.588], [3.286, 4.068, 18.858], [5.205, 4.324, 22.972], [6.352, 6.074, 23.4], [5.284, 9.857, 19.319], [6.906, 10.069, 18.3], [3.49, 0.49, 17.288], [7.792, 2.576, 21.878], [3.91, 2.573, 23.342], [3.912, 6.076, 23.343], [1.105, 6.073, 23.398], [10.457, 7.824, 22.977], [4.377, 0.458, 14.608], [8.847, 7.548, 19.157], [3.954, 7.82, 21.386], [5.006, 2.354, 19.037], [8.484, 9.656, 19.657], [9.202, 4.323, 21.395], [7.792, 6.075, 21.88], [6.352, 9.577, 23.399], [10.528, 10.64, 19.472], [9.24, 9.135, 15.097], [2.688, 2.161, 11.042], [5.152, 7.173, 19.306], [8.284, 3.896, 13.969], [3.613, 8.721, 15.963], [10.007, 10.621, 17.473], [3.33, 3.883, 16.874], [1.708, 5.569, 14.892], [1.279, 4.598, 18.378], [0.445, 2.208, 15.632], [9.224, 6.886, 17.179], [9.635, 5.108, 15.258], [10.112, 0.463, 13.68], [8.383, 1.825, 15.221], [1.504, 9.84, 15.472], [3.498, 9.053, 12.938], [7.292, 8.004, 15.36], [2.717, 1.915, 15.675], [4.81, 4.041, 11.813]]}, "run_times": ["melt and quench of 2 cells with the learned potential PET-MAD, 64 runs (162 atoms): 2,109 to 5,651 s each on 4 vCPUs (AMD EPYC, Intel Xeon).", "r²SCAN relaxation, 128 runs (162 atoms): 99 to 1,797 s each on 16 vCPUs (AMD EPYC, Intel Xeon).", "HSE06 single point, 4 runs (162 atoms): 420 to 709 s each on 16 vCPUs (AMD EPYC)."]}